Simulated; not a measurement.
{"formula": "Mg2V2O7", "space_group": "P2_1/c", "property": "elastic stiffness", "method": {"name": "r²SCAN, from the stresses under strains of about 1% with the atoms relaxed, at 0 K", "program": "dft", "known_error": "In our tests of r²SCAN on semiconductors and insulators without moments, the bulk modulus was typically 6% from the measured one (167 crystals), and the shear modulus 4%, mostly too high (57)."}, "notes": ["The constants are the independent ones, in Voigt's notation, with x along a and y in the plane of a and b.", "The first three moduli are a polycrystal's, as Hill's means of Reuss's and Voigt's bounds, and they give the sound speeds and the Debye temperature. The hydrostatic bulk modulus is a single crystal's, in the limit of zero pressure. The minimum conductivity is Cahill's estimate of what vibrations alone would carry in the same solid fully disordered, at high temperature, and isn't the crystal's.", "An elastically stable crystal can still have unstable vibrations.", "The remaining notes are on the crystal's structure and ground state.", "In our tests on thirteen oxides of pentavalent V, the gap in r²SCAN was from 13% narrower than the measured one to 30% wider, and more often wider."], "values": {"bulk_modulus_GPa": 102, "shear_modulus_GPa": 56.6, "young_modulus_GPa": 143, "poisson_ratio": 0.27, "elastically_stable": true, "elastic_constants_GPa": {"C11": 176, "C12": 60.9, "C13": 62.5, "C22": 181, "C23": 73.8, "C33": 178, "C44": 63.7, "C55": 51.2, "C66": 57.4, "C15": 12.6, "C25": 8.5, "C35": 11.7, "C46": 0.7}, "density_g_per_cm3": 3.39, "hydrostatic_bulk_modulus_GPa": 101, "bulk_modulus_bounds_GPa": [101, 103], "shear_modulus_bounds_GPa": [56.3, 57.0], "universal_anisotropy_index": 0.09, "bulk_over_shear_modulus": 1.8, "young_moduli_along_x_y_z_GPa": [145, 142, 138], "linear_compressibilities_along_x_y_z_per_TPa": [3.62, 3.11, 3.19], "longitudinal_sound_speed_km_per_s": 7.24, "transverse_sound_speed_km_per_s": 4.09, "mean_sound_speed_km_per_s": 4.55, "debye_temperature_K": 596, "minimum_lattice_thermal_conductivity_W_per_m_K": 1.7}, "measured": ["Measured on Mg2V2O7 (phase not stated): density 3.1 g/cm³ (298 K).", "Measured on Mg2V2O7 (triclinic, P-1): density 3.1 g/cm³ (observed density)."], "structure": {"cell": {"a": 6.602, "b": 8.388, "c": 9.457, "beta": 100.71}, "sites": [["Mg", "4e", 0.1469, 0.1215, 0.4637], ["Mg", "4e", 0.3077, 0.1105, 0.1811], ["V", "4e", 0.1931, 0.02, 0.8143], ["V", "4e", 0.3595, 0.7419, 0.0308], ["O", "4e", 0.0288, 0.0781, 0.2472], ["O", "4e", 0.149, 0.6216, 0.9956], ["O", "4e", 0.1718, 0.1309, 0.9598], ["O", "4e", 0.2519, 0.1406, 0.6845], ["O", "4e", 0.3226, 0.6278, 0.652], ["O", "4e", 0.3917, 0.6297, 0.3767], ["O", "4e", 0.4295, 0.1307, 0.399]], "relaxed_in": "r²SCAN", "starting_structure": "a measured one from the Crystallography Open Database"}, "ground_state": {"method": "r²SCAN", "program": "dft", "energy_above_hull_meV_per_atom": 0, "magnetic_order": "none"}, "run_times": {"this_property": ["r²SCAN relaxation in a fixed cell for the elastic constants, 9 runs (44 atoms, 36 k-points): from 23 s (2 steps) to 62 s (5 steps) on 16 vCPUs (AMD EPYC), summing to 5.6 min."]}}